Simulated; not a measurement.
{"formula": "Rb3Li2PuBr9", "space_group": "P-3m1", "property": "relaxed structure and formation energy", "method": {"name": "r²SCAN+U (U = 1 eV on Pu)", "program": "dft", "known_error": "On 18 oxides and halides of Np and Pu in our tests, each left out of the fit of its elements' energies, it missed measured formation enthalpies by 0.04 eV per atom on average, but, partly against estimated enthalpies, it put some halides 0.05 to 0.27 too low."}, "notes": ["A learned potential took the relaxation's first steps, and DFT finished it. No distortion of lower symmetry was looked for, except any that an order of spins or orbitals brings, so the crystal may be unstable against one.", "The values with spin–orbit coupling rest on a further run, with no atom moved and the spins started along c. All the others leave it out.", "The hull is built from a list of measured and predicted phases of these elements, in the same method. Most of those were relaxed by a learned potential and then loosely by DFT, which in a few left the potential's cell as it was.", "The energies of the metals with a U, and of O₂, F₂ and Cl₂, each have a shift that is fitted to measured formation enthalpies.", "The density takes Pu's mass number as 244.", "A label such as Rb1 counts that element's sites, in the structure's order.", "The formation energy is relative to bcc Rb, bcc Li, Pu's fitted energy and solid Br₂.", "Our list of phases has no other structure of this formula, so none was compared.", "The moments on plutonium are the spins alone, without the orbital moment, which opposes the spin and is usually as large or larger. The real moments on plutonium, and their order, may be quite different, or they may vanish.", "Plutonium has no stable isotope, so this crystal is radioactive.", "Its gap is called direct or indirect in the zone of the magnetic cell, which is twice as large as the crystal's primitive cell and folds its bands.", "The formation energy isn't corrected for spin–orbit coupling.", "In our tests on NpO₂ and PuO₂, the gap in r²SCAN+U was 0.9 to 1.4 eV too narrow (against the measured gaps in McCleskey et al., J. Appl. Phys. 113, 013515, 2013).", "r²SCAN+U can choose the wrong magnetic order, or give one to a crystal that really has none."], "caution": "Some of these results are doubtful; see the notes after them.", "values": {"formation_energy_eV_per_atom": -1.806, "energy_above_hull_meV_per_atom": 29, "band_gap_eV": 0.67, "gap_is_direct": true, "least_direct_gap_eV": 0.67, "density_g_per_cm3": 4.07, "volume_Å3_per_atom": 33.53, "magnetic_order": "antiferromagnetic", "kind_of_order_is_decided_in_this_method": true, "net_moment_μB_per_formula_unit": 0.0, "band_gap_with_spin_orbit_eV": 0.85, "dimensions_of_bonding": 3, "is_polar": false, "nearest_neighbours_Å": {"Li–Br": 2.48, "Pu–Br": 2.76, "Rb–Br": 3.55}, "neighbours": {"Rb1": "12 Br (6 at 3.85 and 6 at 3.94 Å) [RbBr₁₂ cuboctahedron]", "Rb2": "9 Br (3 at 3.55 and 6 at 3.88 Å) and 1 Li at 3.87 Å [3 more Br at 4.37 Å]", "Li": "6 Br (3 at 2.48 and 3 at 3.10 Å) [LiBr₆ octahedron, uneven bonds, angles 77 to 102°]", "Pu": "6 Br at 2.76 Å [PuBr₆ octahedron]", "Br1": "2 Li at 2.48 Å (180° apart) and 4 Rb (2 at 3.55 and 2 at 3.85 Å)", "Br2": "1 Pu at 2.76 Å, 1 Li at 3.10 Å and 3 Rb (2 at 3.88 and 1 at 3.94 Å)"}, "lowest_mixture_of_other_formulas": [{"formula": "Rb2PuBr6", "space_group": "P4/mnc", "share_of_atoms": 0.6, "formation_energy_eV_per_atom": -1.839, "structure_is_by_analogy": true}, {"formula": "RbLiBr2", "space_group": "Cmcm", "share_of_atoms": 0.267, "formation_energy_eV_per_atom": -1.871, "structure_is_from": "the Materials Project"}, {"formula": "LiBr", "space_group": "P6_3mc", "share_of_atoms": 0.133, "formation_energy_eV_per_atom": -1.743, "structure_is_from": "the Materials Project"}], "energy_above_that_mixture_meV_per_atom": 29}, "structure": {"cell": {"a": 7.705, "c": 9.783}, "sites": [["Rb", "1a", 0, 0, 0], ["Rb", "2d", "1/3", "2/3", 0.2825], ["Li", "2d", "1/3", "2/3", 0.8869], ["Pu", "1b", 0, 0, 0.5], ["Br", "3e", 0.5, 0, 0], ["Br", "6i", 0.1663, 0.8337, 0.667]], "relaxed_in": "r²SCAN+U (U = 1 eV on Pu)", "before_relaxation": {"source": "a calculated one from the Alexandria database", "space_group": "P-3m1", "cell": {"a": 7.841, "c": 9.794}, "sites": [["Rb", "1a", 0, 0, 0], ["Rb", "2d", "1/3", "2/3", 0.2871], ["Li", "2d", "1/3", "2/3", 0.8896], ["Pu", "1b", 0, 0, 0.5], ["Br", "3e", 0.5, 0, 0], ["Br", "6i", 0.1658, 0.8342, 0.6631]]}}, "notes_on_the_results": {"notes": ["Through its 6 Br, Li shares corners with 3 Li (Li–Br–Li 180°) and 3 Pu. Through its 6 Br, Pu shares corners with 6 Li. That count leaves out Rb.", "The LiBr in the mixture lies 7 meV per atom below its usual form, which is in space group Fm-3m (COD 9008664).", "The spins lie 7.7 Å or more apart and hardly couple, so they would be paramagnetic at all but the lowest temperatures.", "Occupations of the f shells' natural orbitals, out of 1 for each spin, with U = 1 eV on Pu: Pu, majority 0.99 × 4, 0.22 × 2, 0.12 and minority 0.11 × 2, 0.09, 0.04, 0.03 × 2, 0.00. These 5f orbitals are found without spin–orbit coupling, which would mix them, so the real states are combinations of them.", "The electrons with a U may settle in several states, and this is the lowest that a search found in this cell."]}, "run_times": {"relaxation_and_ground_state": ["The learned potential PET-OMat, first guess at the structure, which DFT may not use (15 atoms): 9 s on 4 vCPUs (Intel Xeon).", "r²SCAN+U single point, 4 runs (15 atoms, spin-polarised): from 35 s (18 k-points) to 69 s (4×4×4 k-mesh, light settings) on 4 vCPUs (Intel Xeon), summing to 3.4 min.", "r²SCAN+U single point, 6 runs (spin-polarised): from 22 s (30 atoms, 8 k-points, light settings) to 46 s (30 atoms, 32 k-points, light settings) on 16 vCPUs (Intel Xeon), summing to 3.3 min.", "r²SCAN+U search for the lowest filling of the orbitals, 2 runs (spin-polarised, light settings): 40 s (30 atoms, 4 k-points) and 55 s (15 atoms, 9 k-points) on 4 vCPUs (Intel Xeon).", "r²SCAN+U relaxation, 4 runs (spin-polarised): from 56 s (15 atoms, 144 k-points, 2 steps) to 3.7 min (30 atoms, 72 k-points, 2 steps) on 16 vCPUs, summing to 6.7 min.", "r²SCAN+U single point with band energies, 3 runs (30 atoms, spin-polarised): from 68 s (18 k-points, bands at 11 k-points) to 4.4 min (72 k-points, bands at 73 k-points) on 16 vCPUs (Intel Xeon), summing to 9.0 min.", "r²SCAN+U+SOC single point with band energies (30 atoms, 18 k-points, bands at 11 k-points): 16 min on 16 vCPUs (Intel Xeon).", "r²SCAN+U+SOC single point with band energies (30 atoms, 18 k-points, with a search for the band edges over many further k-points): 59 min on 32 vCPUs (Intel Xeon).", "Together these used 41 vCPU-hours."]}}